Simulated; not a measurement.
{"formula": "Ag2CdGeTe3Se", "space_group": "Cm", "property": "point defect", "of": {"defect": "Ag vacancy"}, "method": {"name": "r²SCAN+rVV10 supercell at one k-point, searched from several starting structures in PBEsol, corrected for its size, and set against HSE06's band edges", "program": "VASP 6.6.1, with our DFT code for the band edges and the permittivity, and pydefect 0.10.1 for the correction", "known_error": "This sort of defect wasn't checked systematically, but donors' levels deeper than 0.1 eV were 0.4 eV from measured ones on average, and anion vacancies' 0.6 eV; formation energies were 0.5 eV off for Schottky and Frenkel pairs, nearly all in halides, and a like calculation of neutral oxygen vacancies was 0.8 eV off."}, "notes": ["The remaining notes are on the crystal's structure and ground state.", "The ground state's two gaps alone don't show whether spin–orbit coupling has inverted the bands.", "r²SCAN+rVV10 puts Cu's and Ag's filled d levels too high, so such a compound's gap is typically 0.6 to 1.1 eV too narrow, and can close.", "With spin–orbit coupling a gap in r²SCAN+rVV10 is usually too narrow, unless the bands are inverted, so it needn't be nearer the real one than the gap without."], "caution": "Some of these results are doubtful; see the notes after them.", "values": {"host_band_gap_eV": 0.64, "stable_charges": [0, -1], "transition_levels": [{"charges": "0/-1", "above_valence_band_eV": 0.04, "below_conduction_band_eV": 0.6, "kind": "shallow acceptor"}], "formation_energy_with_fermi_level_at_valence_band_top_eV": {"0": 0.42, "-1": 0.46}, "formation_energy_with_fermi_level_in_mid_gap_eV": 0.14, "growth_for_these_energies": {"favours_the_defect": "most", "chemical_potentials_from_elements_at_0_K_eV": {"Ag": -0.12}, "in_equilibrium_with": ["the phases into which the crystal would decompose, in its place", "elemental Te", "solid GeTe from Alexandria", "solid Ag₈GeTe₆ (structure by analogy)"]}}, "structure": {"cell": {"a": 8.714, "b": 8.848, "c": 7.561, "beta": 124.39}, "sites": [["Ag", "4b", 0, 0.2339, 0], ["Cd", "2a", 0.5094, 0, 0.4776], ["Ge", "2a", 0.0196, 0, 0.4802], ["Te", "2a", 0.6554, 0, 0.2217], ["Te", "4b", 0.1229, 0.234, 0.7317], ["Se", "2a", 0.1312, 0, 0.2537]], "relaxed_in": "r²SCAN+rVV10", "starting_structure": "a calculated one from the Open Quantum Materials Database"}, "ground_state": {"method": "r²SCAN+rVV10", "program": "our DFT code", "energy_above_hull_meV_per_atom": 27, "magnetic_order": "none"}, "notes_on_the_results": {"notes": ["Charges from +1 to −1 were calculated, in a supercell of 48 atoms whose images lie 11.6 Å apart. There, at one mean-value k-point, away from Γ, VASP relaxed six defect structures with PBEsol, and then, with r²SCAN+rVV10, the best at each charge that the defect held. A relaxation stops, often at its first step in the second functional, once it is predicted to gain under 4 meV more in the first or 8 meV in the second, and that gain is counted. One that runs out of steps may have up to 50 meV left. The size correction (after Kumagai and Oba) uses a static permittivity of 11.3 to 12.0 by axis, from our DFT code's perturbation theory with r²SCAN. That functional gives this crystal a direct gap of only 0.30 eV, so the permittivity is a rough one, from a coarse k-mesh that avoids the points of high symmetry.", "Aligned by the mean electrostatic potential, HSE06's valence-band top lies 0.27 eV below r²SCAN+rVV10's, and its conduction-band bottom 0.14 eV above r²SCAN+rVV10's, whose gap is 0.23 eV with the supercell's settings. These values leave out spin–orbit coupling, which narrows the ground state's gap by 0.11 eV. Unless it is said below, a deep level stays put while those edges move, so its depth changes by that edge's shift.", "The level (0/−1) is shallow: no deeper state of its hole was found by a search that began in PBEsol, and a hydrogen-like model with a calculated band mass of 0.38 free-electron masses binds it by roughly 0.038 eV.", "At a charge of −1, its nearest Se (at first 2.61 Å away) moves about 0.2 Å inwards, and its 3 nearest Te (at first 2.73 to 2.78 Å away) move about 0.3 Å inwards.", "These energies put the crystal 27 meV per atom above its competing phases of other formulas, which is within the functional's error, so it is taken as level with them, which narrows the chemical potentials' range or fixes them.", "With the Fermi level less than 0.18 eV below the conduction-band bottom its energy is below zero, so it would form until it had pushed the Fermi level back."]}, "run_times": {"this_property": ["Our DFT code, r²SCAN single point, 2 runs (8 atoms): 9 s (36 k-points) and 26 s (180 k-points) on 4 vCPUs (AMD EPYC).", "Our DFT code, r²SCAN single point with band energies (8 atoms, 100 k-points, bands at 147 k-points): 17 s on 16 vCPUs (AMD EPYC).", "Our DFT code, r²SCAN single point with band energies, 3 runs (8 atoms): from 18 s (75 k-points, bands at 4 k-points) to 22 s (100 k-points, bands at 30 k-points) on 4 vCPUs (AMD EPYC), summing to 59 s.", "Our DFT code, HSE06 single point with band energies, 2 runs (8 atoms, 75 k-points): 2.5 min (bands at 3 k-points) and 5.2 min (bands at 5 k-points) on 16 vCPUs (AMD EPYC).", "Our DFT code, HSE06 single point (8 atoms, 75 k-points): 2.1 min on 16 vCPUs (AMD EPYC).", "Our DFT code, r²SCAN DFPT permittivity and Born charges with their ground state (8 atoms, 32 k-points): 3.3 min on 16 vCPUs (AMD EPYC).", "Our DFT code, r²SCAN DFPT Γ-point phonons with their ground state (8 atoms, 32 k-points): 12 min on 16 vCPUs (AMD EPYC).", "pydefect, finite-size charge corrections, 5 runs: 2 s each on 4 vCPUs (Intel Xeon), summing to 10 s.", "Its runs, timed or not, include those on the perfect crystal, and any on an element, but not those behind its hull of competing phases."]}}